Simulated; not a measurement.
{"formula": "Ba4RhAu2", "space_group": "C2/m", "property": "Mössbauer parameters", "of": {"nucleus": "197Au"}, "method": {"name": "r²SCAN", "program": "dft", "known_error": "Those of linear gold(I) were 11 to 38% too small, and those of square-planar gold(III) up to 1.9 mm/s off, most of all where the measured one is near zero. These runs use the DFT code's usual PAW data, as the ground state did."}, "notes": ["The hyperfine field rests on the calculated magnetic order, leaves out its orbital and dipolar parts, which can be as large, and isn't given as a value. It has hardly been tested at this nucleus, and may be several times off.", "Spin–orbit coupling is left out, which can move the gradients at and beside Au. In our tests it moved some heavy elements' by next to nothing, and Bi's in Bi₂Se₃ by over half.", "The gradients are those of the magnetic state, whose order, uneven filling of the orbitals or slight distortion can give a site a gradient or an asymmetry that the structure's symmetry forbids.", "The line was fitted to shifts from −1.47 to +2.45 mm/s, so one outside that range may be further off."], "caution": "The crystal's structure or ground state is in some doubt; see the notes after the results.", "values": {"sites": {"Au": {"isomer_shift_mm_per_s": null, "quadrupole_splitting_mm_per_s": -0.41, "Vzz_1e21_V_per_m2": -3.74, "asymmetry": 0.46, "Vzz_axis": "along a", "contact_hyperfine_field_T": null}}}, "structure": {"cell": {"a": 16.751, "b": 4.65, "c": 7.853, "beta": 116.53}, "sites": [["Ba", "4i", 0.1214, 0, 0.8043], ["Ba", "4i", 0.3838, 0, 0.7294], ["Rh", "2a", 0, 0, 0], ["Au", "4i", 0.2548, 0, 0.2557]], "relaxed_in": "r²SCAN", "starting_structure": "a calculated one from the Alexandria database"}, "ground_state": {"method": "r²SCAN", "program": "dft", "energy_above_hull_meV_per_atom": 58, "magnetic_order": "ferromagnetic", "kind_of_order_is_decided_in_this_method": false}, "notes_on_the_results": {"notes": ["The parameters are for atoms at rest. Velocities are for the γ ray of 77.3 keV. The splitting has the sign of eQVzz, for the ground level's tabulated quadrupole moment Q of +547 mb (Stone, IAEA, INDC(NDS)-0833, 2021).", "At Au the isomer shift comes out as +8.67 mm/s.", "At Au the calculation gives a contact hyperfine field of +8.8 T, counted as positive along the crystal's net spin moment.", "The isomer shift is against a source in Pt, from the density at the nucleus by a straight line that is fitted to the measured shifts of 12 sites. It misses those by nearly a fifth of their range, so the shift isn't given as a value.", "The remaining notes are on the crystal's structure and ground state.", "The magnetic order is undecided, since no order with opposed spins was tried. DFT often gives a metal weak moments that the real one lacks, so this one's may not be real."]}, "run_times": {"this_property": ["r²SCAN single point with electric field gradients (7 atoms, 1,536 k-points, spin-polarised): 2.9 min on 16 vCPUs (Intel Xeon).", "r²SCAN single point with electric field gradients on a coarser k-mesh as a check (7 atoms, 768 k-points, spin-polarised): 90 s on 16 vCPUs (Intel Xeon).", "Together these used 71 vCPU-minutes."]}}